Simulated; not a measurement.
{"formula": "SrBO2(OH)", "space_group": "P2_1/c", "property": "refractive index and optical absorption", "method": {"name": "r²SCAN by independent particles, moved to HSE06's gap, without excitons, local fields, phonons or spin–orbit coupling", "program": "dft", "known_error": "In our tests on 54 crystals with direct gaps over 1.2 eV, it missed the refractive index measured below the gap by 3% on average, while Abbe numbers were about a quarter too high, and absorption near the edge was often only half the measured."}, "notes": ["The onsets share the error of HSE06's gap. In our tests on 19 crystals other than halides to which it gave over 6 eV, HSE06 missed the measured gap, mostly an edge of absorption, by 0.65 eV on average, and was usually too narrow.", "The remaining notes are on the crystal's structure and ground state.", "The gap in r²SCAN is typically 20 to 30% too narrow, by our tests."], "structure": {"cell": {"a": 3.905, "b": 9.877, "c": 8.044, "beta": 112.55}, "sites": [["Sr", "4e", 0.0755, 0.0139, 0.2747], ["H", "4e", 0.1775, 0.7334, 0.6147], ["B", "4e", 0.3107, 0.2467, 0.1004], ["O", "4e", 0.0159, 0.1707, 0.9715], ["O", "4e", 0.3149, 0.1166, 0.5874], ["O", "4e", 0.4469, 0.6708, 0.2652]], "relaxed_in": "r²SCAN", "starting_structure": "a guess, made by putting other elements into another crystal's structure, and relaxing or resizing it with learned potentials"}, "values": {"refractive_index_at_long_wavelengths": 1.61, "electronic_permittivity": 2.58, "refractive_index_at_589_nm": 1.62, "refractive_index_at_589_nm_by_polarisation": {"at 30° from c": 1.57, "along b": 1.64, "at 53° from a": 1.65}, "birefringence_at_long_wavelengths": 0.077, "birefringence_at_589_nm": 0.079, "abbe_number": 70, "onset_of_direct_absorption_at_1_per_μm_eV": 6.88, "onset_above_band_gap_eV": 0.66, "onset_of_direct_absorption_at_10_per_μm_eV": 7.78, "direct_absorption_at_589_nm_per_μm": 0, "efficiency_of_an_ideal_solar_cell_0.5_μm_thick_by_direct_absorption_percent": 0.0}, "ground_state": {"method": "r²SCAN", "program": "dft", "energy_above_hull_meV_per_atom": 0, "magnetic_order": "none"}, "notes_on_the_results": {"notes": ["Every transition is moved up by 1.16 eV, which makes the least direct gap 6.23 eV, as in HSE06. That is also its band gap.", "The transition across r²SCAN's least direct gap, at Γ, is forbidden or nearly so: its Kane energy 2|p|²/m is under 0.01 eV. The first transition at that point whose mean Kane energy is 1 eV or more lies 0.61 eV higher.", "Direct absorption that is under 1 per μm, but can still matter in a thick piece, begins at the least direct gap of 6.23 eV.", "Some polarisation reaches 1 per μm at 6.84 eV, and at 7.42 eV all of them do, a spread of 0.58 eV. The first polarisation lies at 56° from c and the last at 32° from a, 89° apart.", "Up to 13 eV, the mean ε₂, smoothed by 0.1 eV, has peaks of 3.0 at 10.5 eV, 2.9 at 11.4 eV and 2.9 at 12.5 eV."]}, "run_times": {"this_property": ["HSE06 single point with band energies (24 atoms, 20 k-points, bands at 7 k-points): 11 s on 16 vCPUs (AMD EPYC).", "r²SCAN single point with independent-particle optics (24 atoms, 60 k-points, 30-point k-mesh for the optics, 150 bands, k·p interpolation between the k-points): 40 s on 4 vCPUs (AMD EPYC).", "r²SCAN single point with independent-particle optics (24 atoms, 60 k-points, 1 k-point for the optics, 63 empty bands): 16 s on 4 vCPUs (AMD EPYC).", "Together these used 6.7 vCPU-minutes."]}}